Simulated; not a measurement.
{"formula": "VW2Cr", "space_group": "Fm-3m", "property": "orbital make-up of the electronic states", "method": {"name": "r²SCAN, with Löwdin's projections of the states", "program": "our DFT code", "known_error": "In our tests on 61 crystals, our DFT code and VASP agreed within 0.05 eV on a centre and 1 point on a share nine times in ten, but another choice of orbitals often changes a share by 10 to 60% of itself, and typically moves a centre by 0.1 eV, or by 0.3 for an early metal's d and 0.7 for a metal's p."}, "notes": ["Our DFT code projects the states on free atoms' orbitals, made orthogonal by Löwdin's method, and our own script averages over energy, so counts and shares are approximate.", "A shell's centre is the mean energy of the middle 80% of its filled states, over all its element's atoms, and its marks are the means around their 10% and 90% points. Its count includes its share of the bonds, so a formally empty shell has one too.", "Energies are from the Fermi level, and states are counted down to −17 eV. A shell may have gaps between its marks, so its centre is a mean and needn't be a level. Weight in a distant band can pull a mark far out, and the centre too.", "Densities of states are of both spins, and are converged to about 5%, except beside narrow peaks and in dips. Those at the Fermi level are averaged over about 0.1 eV, so beside a steep edge they take in its tail.", "The rest of the states lies in shells that aren't named, such as most elements' outer s, or in no orbital, as between the atoms. Most metals' empty p shells aren't projected on, so their neighbours' counts and shares take in part of that weight.", "These states are calculated without spin–orbit coupling, which would split W 5d.", "The remaining notes are on the crystal's structure and ground state.", "r²SCAN puts the magnetic metals Cr, Fe and Co too low in energy beside many of their compounds, so one that has been made can seem unstable, most of all where that element is among its competing phases."], "structure": {"cell": {"a": 6.074}, "sites": [["V", "4a", 0, 0, 0], ["W", "8c", 0.25, 0.25, 0.25], ["Cr", "4b", 0.5, 0.5, 0.5]], "relaxed_in": "r²SCAN", "starting_structure": "a calculated one from the Alexandria database"}, "values": {"filled_shells": {"V 3d": {"electrons_per_atom": 4.0, "centre_eV": -1.84, "lower_mark_eV": -4.1, "upper_mark_eV": -0.5}, "W 5d": {"electrons_per_atom": 5.0, "centre_eV": -2.6, "lower_mark_eV": -4.5, "upper_mark_eV": -0.9}, "Cr 3d": {"electrons_per_atom": 5.2, "centre_eV": -2.06, "lower_mark_eV": -4.1, "upper_mark_eV": -0.7}}, "states_at_the_fermi_level_per_eV_per_atom": 0.48, "mean_states_per_eV_per_atom_in_ranges_from_the_fermi_level": {"−1.5 to 0 eV": 1.18, "−0.3 to 0 eV": 0.51, "0 to 0.3 eV": 0.41, "0 to 1.5 eV": 0.65}, "shares_at_the_fermi_level_percent": {"Cr 3d": 30, "W 5d": 27, "V 3d": 25, "the rest": 18}, "states_at_the_fermi_level_per_eV_per_atom_of_its_element": {"V 3d": 0.49, "W 5d": 0.26, "Cr 3d": 0.58}}, "ground_state": {"method": "r²SCAN", "program": "our DFT code", "energy_above_hull_meV_per_atom": 92, "magnetic_order": "none"}, "notes_on_the_results": {"notes": ["Within 1.5 eV of the Fermi level the density of states, per eV and atom and averaged over about 0.1 eV, is highest (1.76) at −1.15 eV. It stays above half of that from −2.73 to −0.43 eV, which reaches beyond those 1.5 eV. Within 1.5 eV of the Fermi level it is lowest (0.35) at +0.70 eV."]}, "run_times": {"this_property": ["Our DFT code, r²SCAN single point with density of states (4 atoms, 10×10×10 k-mesh, 19×19×19 k-mesh for the density of states): 17 s on 4 vCPUs (Intel Xeon)."]}}